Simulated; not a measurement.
{"formula": "NaSrIrCl6", "space_group": "P-31c", "property": "electric field gradients and quadrupole couplings", "method": {"name": "r²SCAN+rVV10", "program": "dft", "known_error": "These runs use's own PAW data, which differ from the ground state's."}, "notes": ["The gradients are for atoms at rest. Vzz is the tensor's principal value of largest size. A coupling is the size of eQVzz/h, for the isotope's tabulated quadrupole moment Q (Stone, IAEA, INDC(NDS)-0833, 2021).", "Spin–orbit coupling is left out, which can move the gradients at and beside Ir. In our tests it moved some heavy elements' by next to nothing, and Bi's in Bi₂Se₃ by over half.", "The remaining notes are on the crystal's structure and ground state.", "In our tests on compounds of Rh, Ir, Pd, Pt or Au with oxygen or a halogen, the gap in r²SCAN+rVV10 was typically 30 to 50% narrower than HSE06's, which may itself be too wide.", "With spin–orbit coupling a gap in r²SCAN+rVV10 is usually too narrow, so it needn't be nearer the real one than the gap without."], "structure": {"cell": {"a": 6.791, "c": 11.389}, "sites": [["Na", "2b", 0, 0, 0], ["Sr", "2c", "1/3", "2/3", 0.25], ["Ir", "2d", "2/3", "1/3", 0.25], ["Cl", "12i", 0.0571, 0.382, 0.6269]], "relaxed_in": "r²SCAN+rVV10", "starting_structure": "a calculated one from the Alexandria database"}, "values": {"sites": {"Na": {"Vzz_1e21_V_per_m2": 0.069, "asymmetry": 0.0, "isotope": "23Na", "quadrupole_coupling_size_MHz": 0.173, "highest_NQR_line_MHz": 0.086}, "Sr": {"Vzz_1e21_V_per_m2": 4.22, "asymmetry": 0.0, "isotope": "87Sr", "quadrupole_coupling_size_MHz": 31.1, "highest_NQR_line_MHz": 5.19}, "Ir": {"Vzz_1e21_V_per_m2": -0.44, "asymmetry": 0.0, "Vzz_axis": "along c", "isotope": "191Ir", "quadrupole_coupling_size_MHz": 8.78, "highest_NQR_line_MHz": 4.39}, "Cl": {"Vzz_1e21_V_per_m2": 19.3, "asymmetry": 0.28, "isotope": "35Cl", "quadrupole_coupling_size_MHz": 38.0, "highest_NQR_line_MHz": 19.3}}}, "ground_state": {"method": "r²SCAN+rVV10", "program": "dft", "energy_above_hull_meV_per_atom": 72, "magnetic_order": "none"}, "notes_on_the_results": {"notes": ["By Löwdin's projections in the DFT code, Ir's d orbitals hold 7.64 electrons, and dxy + dx²−y² − (dxz + dyz)/2 − dz² is +0.03, with z along the axis of Vzz. These counts move charge from anions to cations, so they compare only between sites with like neighbours, and to about 0.03 electron. A positive imbalance makes Vzz more positive, but uneven p orbitals, which aren't counted, often outweigh it.", "The gradient at Ir is less sure than the known error says."]}, "run_times": {"this_property": ["r²SCAN+rVV10 single point with electric field gradients (18 atoms, 144 k-points): 29 s on 4 vCPUs (Intel Xeon).", "r²SCAN+rVV10 single point (18 atoms, 144 k-points): 14 s on 16 vCPUs (Intel Xeon).", "Together these used 5.7 vCPU-minutes."]}}